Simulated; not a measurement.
{"formula": "Cu2Se3", "space_group": "Fdd2", "property": "relaxed structure and formation energy", "method": {"name": "r²SCAN", "program": "dft", "known_error": "On compounds other than oxides and halides in our tests, it missed measured formation enthalpies by 0.06 eV per atom and volumes by 1.6% on average. Its competing phases and elements may have used one too. Put on one zero, their energies agreed within 0.13 meV per atom in nine of ten, but about one magnetic run in fifty ended in another state."}, "notes": ["A learned potential took the relaxation's first steps, and DFT finished it. No distortion of lower symmetry was looked for, except any that an order of spins or orbitals brings, so the crystal may be unstable against one.", "The hull is built from a list of measured and predicted phases of these elements, in the same method. Most of those were relaxed by a learned potential and then loosely by DFT, which in a few left the potential's cell as it was.", "In our tests the cohesive energies of 22 transition metals missed by 0.4 eV per atom on average, and a compound carries its elements' errors in proportion.", "The states at the Fermi level are averaged over about 0.1 eV.", "A label such as Se1 counts that element's sites, in the structure's order.", "The formation energy is relative to fcc Cu and trigonal Se.", "Our list of phases has no other structure of this formula, so none was compared."], "structure": {"cell": {"a": 11.18, "b": 17.885, "c": 4.232}, "sites": [["Cu", "16b", 0.11, 0.1975, 0], ["Se", "8a", 0, 0, 0.0953], ["Se", "16b", 0.0542, 0.3258, 0.1731]], "relaxed_in": "r²SCAN", "before_relaxation": {"source": "a calculated one from the Alexandria database", "space_group": "Fdd2", "cell": {"a": 11.155, "b": 17.943, "c": 4.476}, "sites": [["Cu", "16b", 0.1101, 0.1974, 0], ["Se", "8a", 0, 0, 0.0836], ["Se", "16b", 0.052, 0.3255, 0.176]]}}, "values": {"formation_energy_eV_per_atom": -0.064, "energy_above_hull_meV_per_atom": 99, "cohesive_energy_eV_per_atom": 3.14, "band_gap_eV": 0.0, "states_at_fermi_level_per_eV_per_atom": 0.35, "unenhanced_sommerfeld_coefficient_mJ_per_K2_per_mol_of_atoms": 0.82, "density_g_per_cm3": 5.71, "volume_Å3_per_atom": 21.16, "magnetic_order": "none", "dimensions_of_bonding": 3, "is_polar": true, "nearest_neighbours_Å": {"Cu–Se": 2.34}, "neighbours": {"Cu": "6 Se (4 at 2.34 to 2.49 and 2 at 3.32 to 3.41 Å) [CuSe₄ square, angles 67 to 100°; 2 more Se at 3.76 to 3.85 Å]", "Se1": "4 Cu (2 at 2.34 and 2 at 3.32 Å, the nearest two 103° apart) and 2 Se at 2.68 Å", "Se2": "3 Cu (1 at 2.34, 1 at 2.40 and 1 at 2.49 Å) and 1 Se at 2.68 Å"}, "shortest_distances_of_other_pairs_Å": {"Cu–Cu": 3.65}, "lowest_mixture_of_other_formulas": [{"formula": "CuSe", "space_group": "P-3m1", "share_of_atoms": 0.8, "formation_energy_eV_per_atom": -0.203, "structure_is_from": "our own calculations"}, {"formula": "Se", "share_of_atoms": 0.2}], "energy_above_that_mixture_meV_per_atom": 99}, "notes_on_the_results": {"notes": ["Through its 6 Se, Cu shares edges with 5 Cu, and corners with 8 Cu (Cu–Se–Cu 113 to 162°).", "No lower state came from starting with parallel spins."]}, "run_times": {"relaxation_and_ground_state": ["The learned potential PET-MAD, first guess at the structure, which DFT may not use (10 atoms): 16 s on 4 vCPUs (Intel Xeon).", "r²SCAN single point, 5 runs (10 atoms): from 11 s (160 k-points, light settings) to 41 s (540 k-points) on 4 vCPUs, summing to 1.9 min.", "r²SCAN relaxation (10 atoms, 225 k-points, 6 steps): 59 s on 4 vCPUs (AMD EPYC 9R45).", "r²SCAN single point with band energies (10 atoms, 225 k-points, bands at 230 k-points): 1.9 min on 4 vCPUs (Intel Xeon Platinum 8259CL).", "Together these used 20 vCPU-minutes."]}}